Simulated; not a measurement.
{"formula": "Rb2BaNp2S7", "space_group": "I4/mmm", "property": "orbital make-up of the electronic states", "method": {"name": "r²SCAN+rVV10, with Löwdin's projections of the states", "program": "our DFT code", "known_error": "In our tests on 61 crystals, our DFT code and VASP agreed within 0.05 eV on a centre and 1 point on a share nine times in ten, but another choice of orbitals often changes a share by 10 to 60% of itself, and typically moves a centre by 0.1 eV, or by 0.3 for an early metal's d and 0.7 for a metal's p."}, "notes": ["Our DFT code projects the states on free atoms' orbitals, made orthogonal by Löwdin's method, and our own script averages over energy, so counts and shares are approximate.", "A shell's centre is the mean energy of the middle 80% of its filled states, over all its element's atoms, and its marks are the means around their 10% and 90% points. Its count includes its share of the bonds, so a formally empty shell has one too.", "Energies are from the valence-band top, and states are counted down to −12 eV, or −17 for Rb 4p, Ba 5p, Np 6d and S 3p. A shell may have gaps between its marks, so its centre is a mean and needn't be a level. Weight in a distant band can pull a mark far out, and the centre too.", "In reality the 5f states of Np are much changed by spin–orbit coupling and by correlation, which are left out, so their figures are only a rough guide.", "The shares of the highest filled and the lowest empty state are means over any states that are degenerate with them. Those within 0.3 eV can differ, since a flatter band nearby can outweigh that state.", "The rest of the states lies in shells that aren't named, such as most elements' outer s, or in no orbital, as between the atoms. Most metals' empty p shells aren't projected on, so their neighbours' counts and shares take in part of that weight.", "The empty d shell of Ba is projected on for the shares, and not for the counts.", "The d shells of Ba and Np are wide enough to take in part of the neighbours' states, so their weight in the filled states can be too high.", "These states are calculated without spin–orbit coupling, which would split Ba 5p and Rb 4p.", "The remaining notes are on the crystal's structure and ground state.", "A partly filled 5f shell has several states in r²SCAN, and a calculation can end in one that is up to 0.1 eV per atom above the lowest, with another gap and another ranking of the magnetic orders.", "The ground state's moments on neptunium are the spins alone, without the orbital moments that spin–orbit coupling brings. The real moments on neptunium, and their order, may be quite different, or they may vanish.", "r²SCAN puts the filled 5f levels of neptunium too high and the empty ones too low, so the real gap may be much wider than r²SCAN's.", "With spin–orbit coupling a gap in r²SCAN+rVV10 is usually too narrow, so it needn't be nearer the real one than the gap without.", "r²SCAN+rVV10 can choose the wrong magnetic order, or give one to a crystal that really has none."], "caution": "The crystal's structure or ground state is in some doubt; see the notes after the results.", "values": {"filled_shells": {"Rb 4p": {"electrons_per_atom": 6.0, "centre_eV": -10.46, "lower_mark_eV": -10.7, "upper_mark_eV": -10.3}, "Ba 5p": {"electrons_per_atom": 6.0, "centre_eV": -13.04, "lower_mark_eV": -13.3, "upper_mark_eV": -12.2}, "Np 6d": {"electrons_per_atom": 2.7, "centre_eV": null, "lower_mark_eV": null, "upper_mark_eV": -1.9}, "Np 5f": {"electrons_per_atom": 3.9, "centre_eV": -1.4, "lower_mark_eV": -2.5, "upper_mark_eV": -0.5}, "S 3p": {"electrons_per_atom": 4.6, "centre_eV": -2.19, "lower_mark_eV": -3.7, "upper_mark_eV": -1.0}}, "shares_within_0.3_eV_of_the_valence_band_top_percent": {"Np 5f": 64, "S 3p": 30, "Np 6d": 2, "Ba 5d": 2, "the rest": 2}, "shares_within_0.3_eV_of_the_conduction_band_bottom_percent": {"Np 5f": 75, "S 3p": 18, "Np 6d": 3, "Ba 5d": 1, "the rest": 3}, "shares_of_the_highest_filled_state_percent": {"Np 5f": 64, "S 3p": 31, "Ba 5d": 3, "Np 6d": 1, "the rest": 1}, "shares_of_the_lowest_empty_state_percent": {"Np 5f": 59, "S 3p": 32, "Ba 5d": 1, "the rest": 7}}, "structure": {"cell": {"a": 5.208, "c": 26.242}, "sites": [["Rb", "4e", 0, 0, 0.1822], ["Ba", "2a", 0, 0, 0], ["Np", "4e", 0, 0, 0.402], ["S", "2b", 0, 0, 0.5], ["S", "4e", 0, 0, 0.3092], ["S", "8g", 0, 0.5, 0.0884]], "relaxed_in": "r²SCAN+rVV10", "starting_structure": "a calculated one from the Alexandria database"}, "ground_state": {"method": "r²SCAN+rVV10", "program": "our DFT code", "energy_above_hull_meV_per_atom": 96, "magnetic_order": "antiferromagnetic", "kind_of_order_is_decided_in_this_method": false}, "notes_on_the_results": {"notes": ["Part of Np 6d lies far down, among the s bands, which pull its lower mark down to −12.2 eV, and can pull its centre too, which comes out at −4.79 eV, so neither is given as a value.", "The highest energy at which Rb 4p holds most of the states is −10.26 eV, and the next band begins 5.95 eV above that. The highest energy at which Ba 5p holds most of the states is −12.96 eV, with no empty range between that and the next filled states.", "The remaining notes are on the crystal's structure and ground state.", "The magnetic order is undecided, since the states that were compared may fill their orbitals differently.", "A distortion to a lower symmetry strains the crystal by up to 0.5% and shifts atoms by up to 0.02 Å, which is averaged out in the structure that is given."]}, "run_times": {"this_property": ["Our DFT code, r²SCAN+rVV10 single point with density of states, 2 runs (24 atoms, 108 k-points, 726-point k-mesh for the density of states, spin-polarised): 25 to 34 min each on 16 vCPUs (Intel Xeon).", "Of these, the runs added for the analysis of the shells (methods run: r²SCAN+rVV10) used 6.7 vCPU-hours.", "Of these, the runs added for the analysis of the band edges (methods run: r²SCAN+rVV10) used 9.0 vCPU-hours.", "A calculation may also rest on runs that weren't added for it."]}}